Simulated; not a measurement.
{"formula": "Ti6Ni7Al16", "space_group": "Fm-3m", "property": "surface energy and work function", "of": {"face": "(1 1 1)", "terminations": ["3 Ti, with 3 Al at 0.14 Å beneath it as cut", "3 Al, with Ni4Al2 at 0.81 Å beneath it as cut"]}, "method": {"name": "r²SCAN on a slab", "program": "dft", "known_error": "In our r²SCAN tests, work functions were 0.2 eV too low on average and up to 0.7 (37 faces of 16 crystals), and five elements' mean surface energies within 21% of measurement; compounds' are untested."}, "notes": ["The slab has no spin, so any moment that Ni would take up at the face is left out.", "The surface stress is rough: in our test on one face of a metal, it went from 0.8 to 1.9 N/m with the mesh and the thickness.", "The cut breaks 20.1 Al–Al (2.66 to 2.89 Å), 20.1 Ti–Al (2.71 to 3.05 Å), 11.7 Ni–Al (2.40 to 2.58 Å) and 10.1 Ti–Ni (3.04 Å) bonds per nm², for the two new faces together.", "The slab's two sides differ, so its energy and stress are their means, and any pair of numbers is in the order of the terminations.", "The slab is bare and stoichiometric. A learned potential (PET-OMat) chose its cut and starting positions, from which r²SCAN relaxed it, with its middle held. A reconstruction may have been missed, and no other thickness was tried."], "structure": {"cell": {"a": 11.734}, "sites": [["Ti", "24e", 0.3173, 0, 0], ["Ni", "4a", 0, 0, 0], ["Ni", "24d", 0, 0.25, 0.25], ["Al", "32f", 0.119, 0.119, 0.119], ["Al", "32f", 0.3372, 0.3372, 0.3372]], "relaxed_in": "r²SCAN", "starting_structure": "a calculated one from the Materials Project", "slab": {"atoms": 58, "thickness_A": 13.5, "surface_cell": {"a": 8.3, "b": 8.3, "gamma": 120.0}}}, "values": {"mean_surface_energy_J_per_m2": 1.87, "work_function_eV": [4.31, 4.54], "mean_tensile_surface_stress_averaged_over_directions_N_per_m": 2.1, "outer_atoms_move_out_from_slab_middle_A": [{"Ti": -0.17}, {"Al": -0.11}]}, "ground_state": {"method": "r²SCAN", "program": "dft", "energy_above_hull_meV_per_atom": 0, "magnetic_order": "none"}, "run_times": {"this_property": ["The learned potential PET-OMat, first guess at the structure, which DFT may not use (29 atoms): 7 s on 4 vCPUs (AMD EPYC).", "The learned potential PET-OMat, screening and relaxations of candidate slabs, 4 runs: from 38 s (at most 112 atoms, 1 face) to 3.7 min (at most 200 atoms, 3 faces) on 16 vCPUs, summing to 6.7 min.", "r²SCAN relaxation in a fixed cell (58 atoms, 25 k-points, cell with vacuum, 5 steps): 3.5 min on 4 vCPUs (Intel Xeon Platinum 8488C).", "r²SCAN relaxation in a fixed cell (58 atoms, 25 k-points, cell with vacuum, 4 steps): 5 s on one H100 GPU.", "r²SCAN relaxation in a fixed cell, 3 runs (cell with vacuum): from 33 s (58 atoms, 25 k-points, 6 steps) to 2.5 min (87 atoms, 20 k-points, 5 steps) on 16 vCPUs (Intel Xeon), summing to 4.9 min.", "r²SCAN single point, 5 runs: from 94 s (58 atoms, 49 k-points, cell with vacuum) to 22 min (87 atoms, 35 k-points, cell with vacuum) on 4 vCPUs, summing to 33 min.", "r²SCAN single point, 3 runs: from 48 s (58 atoms, 49 k-points, cell with vacuum) to 1.7 min (87 atoms, 35 k-points, cell with vacuum) on 16 vCPUs, summing to 4.0 min.", "Together these used 6.6 vCPU-hours and 5 s of an H100.", "These runs were for 5 cuts of its faces together."]}}